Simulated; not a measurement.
{"formula": "TaNi4Ag", "space_group": "F-43m", "property": "orbital make-up of the electronic states", "method": {"name": "r²SCAN, with Löwdin's projections of the states", "program": "our DFT code", "known_error": "In our tests on 61 crystals, our DFT code and VASP agreed within 0.05 eV on a centre and 1 point on a share nine times in ten, but another choice of orbitals often changes a share by 10 to 60% of itself, and typically moves a centre by 0.1 eV, or by 0.3 for an early metal's d and 0.7 for a metal's p."}, "notes": ["Our DFT code projects the states on free atoms' orbitals, made orthogonal by Löwdin's method, and our own script averages over energy, so counts and shares are approximate.", "A shell's centre is the mean energy of the middle 80% of its filled states, over all its element's atoms, and its marks are the means around their 10% and 90% points. Its count includes its share of the bonds, so a formally empty shell has one too.", "Energies are from the Fermi level, and states are counted down to −12 eV, or −17 for Ta 5d. A shell may have gaps between its marks, so its centre is a mean and needn't be a level. Weight in a distant band can pull a mark far out, and the centre too.", "Densities of states are of both spins, and are converged to about 5%, except beside narrow peaks and in dips. Those at the Fermi level are averaged over about 0.1 eV, so beside a steep edge they take in its tail.", "The rest of the states lies in shells that aren't named, such as most elements' outer s, or in no orbital, as between the atoms. Most metals' empty p shells aren't projected on, so their neighbours' counts and shares take in part of that weight.", "These states are calculated without spin–orbit coupling, which would split Ta 5d."], "structure": {"cell": {"a": 6.668}, "sites": [["Ta", "4a", 0, 0, 0], ["Ni", "16e", 0.6249, 0.6249, 0.6249], ["Ag", "4c", 0.25, 0.25, 0.25]], "relaxed_in": "r²SCAN", "starting_structure": "a calculated one from the Alexandria database"}, "values": {"filled_shells": {"Ta 5d": {"electrons_per_atom": 4.1, "centre_eV": -3.13, "lower_mark_eV": -6.0, "upper_mark_eV": -1.0}, "Ni 3d": {"electrons_per_atom": 8.8, "centre_eV": -2.22, "lower_mark_eV": -4.1, "upper_mark_eV": -0.8}, "Ag 4d": {"electrons_per_atom": 9.7, "centre_eV": -5.65, "lower_mark_eV": -6.5, "upper_mark_eV": -3.1}}, "states_at_the_fermi_level_per_eV_per_atom": 0.64, "mean_states_per_eV_per_atom_in_ranges_from_the_fermi_level": {"−1.5 to 0 eV": 1.51, "−0.3 to 0 eV": 0.67, "0 to 0.3 eV": 0.69, "0 to 1.5 eV": 0.63}, "shares_at_the_fermi_level_percent": {"Ni 3d": 72, "Ta 5d": 12, "Ag 4d": 1, "the rest": 15}, "states_at_the_fermi_level_per_eV_per_atom_of_its_element": {"Ta 5d": 0.47, "Ni 3d": 0.68, "Ag 4d": 0.048}}, "ground_state": {"method": "r²SCAN", "program": "our DFT code", "energy_above_hull_meV_per_atom": 99, "magnetic_order": "none"}, "notes_on_the_results": {"notes": ["Within 1.5 eV of the Fermi level the density of states, per eV and atom and averaged over about 0.1 eV, is highest (3.09) at −1.20 eV. It stays above half of that from −1.43 to −0.83 eV. Within 1.5 eV of the Fermi level it is lowest (0.30) at +1.15 eV."]}, "run_times": {"this_property": ["Our DFT code, r²SCAN single point with density of states (6 atoms, 9×9×9 k-mesh, 17×17×17 k-mesh for the density of states): 48 s on 4 vCPUs (Intel Xeon)."]}}